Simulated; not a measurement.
{"formula": "Cs2SnI6", "space_group": "Fm-3m", "property": "refractive index and optical absorption", "method": {"name": "r²SCAN+rVV10 by independent particles, moved to HSE06's gap, without excitons, local fields, phonons or spin–orbit coupling", "program": "dft", "known_error": "In our tests on 54 crystals with direct gaps over 1.2 eV, it missed the refractive index measured below the gap by 3% on average, while Abbe numbers were about a quarter too high, and absorption near the edge was often only half the measured."}, "notes": ["The onsets share the error of HSE06's gap. In our tests on 31 oxides and halides of Zn, Cd, Ga, In, Ge, Sn or Sb, HSE06's gap was nearly always narrower than the measured one, by 0.55 eV on average."], "caution": "Some of these results are doubtful; see the notes after them.", "values": {"refractive_index_at_long_wavelengths": 2.19, "electronic_permittivity": 4.81, "refractive_index_at_589_nm": 2.21, "abbe_number": null, "onset_of_direct_absorption_at_1_per_μm_eV": 1.26, "onset_above_band_gap_eV": 0.49, "onset_of_direct_absorption_at_10_per_μm_eV": 2.25, "direct_absorption_at_589_nm_per_μm": 7.4, "efficiency_of_an_ideal_solar_cell_0.5_μm_thick_by_direct_absorption_percent": 16.5}, "structure": {"cell": {"a": 11.613}, "sites": [["Cs", "8c", 0.25, 0.25, 0.25], ["Sn", "4a", 0, 0, 0], ["I", "24e", 0.2474, 0, 0]], "relaxed_in": "r²SCAN+rVV10", "starting_structure": "a measured one from the Crystallography Open Database"}, "ground_state": {"method": "r²SCAN+rVV10", "program": "dft", "energy_above_hull_meV_per_atom": 0, "magnetic_order": "none"}, "notes_on_the_results": {"notes": ["Every transition is moved up by 0.51 eV, which makes the least direct gap 0.77 eV, as in HSE06. That is also its band gap.", "The transition across r²SCAN+rVV10's least direct gap, at Γ, is forbidden or nearly so: its Kane energy 2|p|²/m is under 0.01 eV. The first transition at that point whose mean Kane energy is 1 eV or more lies 0.48 eV higher.", "Direct absorption that is under 1 per μm, but can still matter in a thick piece, begins at the least direct gap of 0.77 eV.", "Up to 8 eV, the mean ε₂, smoothed, has peaks of 1.7 at 2.2 eV, 4.8 at 5.0 eV and 7.7 at 7.3 eV.", "Light of 589 nm lies above the direct gap, so the index there is the real part of a complex one, which we haven't tested and which can change fast with the wavelength. The index doesn't rise from 656 nm to 486, where it is 2.23 and 1.99, so it has no Abbe number.", "Sunlight (AM1.5G) offers 56.1 mA/cm² above the band gap of 0.77 eV, of which a film 500 nm thick on a mirror, with no reflection at its front, absorbs 37.0. With only the radiative loss of a perfect absorber with that gap, a film's efficiency would be 16.5%. That is as uncertain as the absorption near the edge.", "The shift exceeds the gap that it corrects, so the strength of the absorption near the edge is uncertain. If p, d or f levels of I form a band edge, spin–orbit coupling mixes them, which can brighten a weak or forbidden transition, though not one that parity forbids.", "Where absorption is strong near so narrow a direct gap, a small error in that gap changes the index greatly, even at long wavelengths. So the index, the permittivity and any birefringence may be far off.", "Spin–orbit coupling, which is left out, narrows the least direct gap by 0.14 eV, and may move the onsets by as much.", "The remaining notes are on the crystal's structure and ground state.", "In r²SCAN+rVV10, a gap as narrow as this crystal's is often half the real one, or less."]}, "run_times": {"this_property": ["HSE06 single point (9 atoms, 4×4×4 k-mesh): 16 s on 16 vCPUs (AMD EPYC).", "HSE06 single point with band energies (9 atoms, 4×4×4 k-mesh, bands at 2 k-points): 38 s on 16 vCPUs (Intel Xeon).", "r²SCAN+rVV10 single point with independent-particle optics, 2 runs (9 atoms, 5×5×5 k-mesh): 26 s (1 k-point for the optics, 14 empty bands) and 4.2 min (65 empty bands) on 4 vCPUs (Intel Xeon).", "Together these used 33 vCPU-minutes."]}}